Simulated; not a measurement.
{"formula": "Ba2TmCu4O8", "space_group": "Cmmm", "property": "magnetic ground state among collinear orders", "method": {"name": "r²SCAN", "program": "our DFT code", "known_error": "On oxides and halides that come out as metals without a U in our tests, it told rightly whether a magnet has a net moment or is an antiferromagnet in 25 of 44, and gave moments to 32 of 38 that have no magnetic order."}, "notes": ["The moments are spins alone, and a site's is that within a sphere whose radius is about 0.4 of its atom's shortest bond.", "A label such as Cu2 counts that element's sites, in the structure's order.", "Tm is calculated as trivalent, with its 4f electrons held in the core, so their moment and levels are left out. Its PAW file is pslibrary's, regenerated with an added f projector that was set by agreement with VASP.", "Without a U, r²SCAN can turn an insulating oxide or halide with moments into a metal.", "r²SCAN can give a metal moments that are too large, or that the real one lacks, and can choose the wrong order."], "caution": "Some of these results are doubtful; see the notes after them.", "values": {"magnetic_order_without_4f_moments": "antiferromagnetic", "kind_of_order_is_decided_in_this_method": true, "net_moment_without_4f_moments_μB_per_formula_unit": 0.0, "site_moments_without_4f_moments_μB": {"Cu2": [0.47, -0.47]}, "list_of_orders": [{"order": "the ground state's order (spins opposed in all of the Cu2–Cu2 pairs at 3.82 Å and all at 3.84 Å)", "energy_meV_per_magnetic_atom": -36}, {"order": "parallel spins (0.2 μB on Cu)", "energy_meV_per_magnetic_atom": 0}]}, "structure": {"cell": {"a": 3.842, "b": 27.056, "c": 3.832}, "sites": [["Ba", "4i", 0, 0.1346, 0], ["Tm", "2a", 0, 0, 0], ["Cu", "4j", 0, 0.2873, 0.5], ["Cu", "4j", 0, 0.4404, 0.5], ["O", "4i", 0, 0.4488, 0], ["O", "4j", 0, 0.0511, 0.5], ["O", "4j", 0, 0.2181, 0.5], ["O", "4j", 0, 0.3546, 0.5]], "relaxed_in": "r²SCAN", "starting_structure": "a calculated one from the Materials Project"}, "ground_state": {"method": "r²SCAN", "program": "our DFT code", "energy_above_hull_meV_per_atom": 0}, "notes_on_the_results": {"notes": ["By their coarse meshes of k-points, the list's energies can be several meV off.", "Spins are parallel out to 3.22 Å, and opposed in all of the Cu2–Cu2 pairs at 3.84 Å and in all at 5.01 Å. The spins form alternating (111) layers, 2.7 Å apart. The pairs that O bridges at over 140° are Cu–O–Cu at 3.84 Å (166 to 167°), all opposed.", "This is the lowest state found from nine collinear starts. The list's distances and energies, per magnetic atom, are from rougher runs with fewer k-points, on the structure relaxed from parallel spins. With the two compared states relaxed and with the full k-points, this state lies 38 meV per magnetic atom below parallel spins. The atoms that count as magnetic here are half of the Cu."]}}